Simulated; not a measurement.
{"material": "amorphous SiO₂/largely crystalline HfO₂ with an oxide layer of 75% Be and 25% Ca", "family": "dipole layers between amorphous silica and largely crystalline hafnia", "design": {"dopant": "Be", "codopant": "Ca", "share": 25}, "added_cations_1e14_per_cm2": {"Be": 5.44, "Ca": 1.81}, "method": "Learned potentials made this structure. NEP89 quenched the two films, and PET-MAD relaxed them, and then, with every mass set to 25 u, melted the middle of the stack at 5000 K, held it at 3200 K for 4.5 ps, cooled it to 1400 K in 9 ps and then to 100 K, and relaxed it. r²SCAN at 500 eV (PAW, Γ point, dipole correction) then relaxed it for up to 12 steps, towards 0.12 eV/Å. Atoms tagged 0 stayed where the potentials put them, and those tagged 2 moved as one body. The undoped stacks' and crystalline oxides' values were calculated beforehand in the DFT code, with the same PAW files. A threshold shift is the vacuum step of a blank, which is the same stack with a layer of HfO₂, less this stack's.", "check_against_measurements": "This method missed its check: for six elements, differences between mean shifts were 0.32 V off, where 0.25 was allowed and predicting no change gives 0.44. That supports a large change's direction, and not its size. The other quantities are unchecked. No measured shift was compared for Be. No measured shift was compared for Ca.", "limits": "There is no silicon channel, gate metal or fixed charge, and the layer was put at the interface by hand. The potentials have no explicit long-range electrostatics. PET-MAD's energies favour large dipoles more than r²SCAN's do, so it probably exaggerates differences between layers. The slab's free faces can set its gap. The melt's height is fixed by an assumed volume for each oxide, which the added thickness mostly repeats.", "note": "This is one small glass. Its step scatters from glass to glass by 0.6 to 1.2 V, depending on the layer, so only the mean of many is a prediction. A state's shares are as the DFT code divides it among the atoms, and another division would give other shares.", "zero_of_the_shifts": "The blank only adds HfO₂ to HfO₂, which should shift nothing, yet its vacuum step lies 0.26 ± 0.05 V from that of the stack with no layer, for an unknown cause. So the zero of these shifts is unsure by about that much, and those from the blank were mostly more negative than the measured ones. This layer's mean shift is negative from the blank and positive from the stack with no layer, so the calculation doesn't show which way it moves a threshold.", "threshold_shift_of_all_cells_V": {"mean": -0.222, "standard_error": 0.069, "cells": 128, "mean_from_the_stack_with_no_layer": 0.042}, "r2SCAN": {"vacuum_step_hafnia_less_silica_eV": -2.176, "slab_gap_eV": 3.286, "highest_filled_state_shares": {"O": 0.94, "Si": 0.04, "Hf": 0.0, "Be": 0.02, "Ca": 0.0}, "lowest_empty_state_shares": {"O": 0.38, "Si": 0.0, "Hf": 0.59, "Be": 0.01, "Ca": 0.02}, "threshold_shift_V": 0.385, "largest_force_left_eV_per_angstrom": 0.062, "dopants": {"Be": {"effective_coordination_number": 2.95, "oxygen_bond_angstrom": 1.54, "share_of_its_oxygens_on_Si": 0.5, "share_of_its_oxygens_on_Hf": 0.56}, "Ca": {"effective_coordination_number": 5.29, "oxygen_bond_angstrom": 2.41, "share_of_its_oxygens_on_Si": 0.25, "share_of_its_oxygens_on_Hf": 0.92}}, "Si_O_Si_bridges": 42, "oxygens_on_one_Si": 12, "O_O_bonds": 0}, "structure_from_the_learned_potentials": {"cell_angstrom": [10.5, 10.5, 28.0], "elements": "O O Si O Si O Si O O O O Si O Si O O Si O O O O O O Si O O O O Si O O O Si Si Si O O Si O O Si O Si O O Si Si O O Si O Si Si O Si Si O O O O O O O O O O O Si O O Si Si Hf O O Hf O Hf Hf O O O O O O Hf O Hf O O O O O Hf Hf O Hf Hf O O Hf Hf O O Hf Hf Hf O O Hf O Hf O O O O O O Hf Hf O O O Hf O Hf O O O O O O O O O O O O Hf O O O Hf Hf O Be O Be Be O O Be Be Ca Be Ca O O O O", "tags": "1110001100010010101011111100111101111010010011000101000010111001101101012222221122122222112122221221112112112121112222121212112111211111211211211111111111111111", "positions_angstrom": [[8.094, 5.394, 10.239], [3.001, 5.212, 10.118], [1.607, 5.748, 10.658], [10.055, 2.446, 9.114], [4.059, 4.326, 6.164], [10.076, 6.903, 7.956], [2.977, 7.273, 12.928], [8.382, 0.96, 15.633], [9.13, 8.247, 6.078], [6.52, 6.773, 7.919], [8.006, 0.011, 6.01], [4.54, 9.203, 10.893], [5.602, 4.932, 6.098], [1.937, 6.441, 5.856], [1.274, 7.145, 9.883], [5.473, 0.71, 6.747], [7.344, 5.829, 13.51], [7.048, 4.171, 8.151], [8.855, 5.632, 14.19], [9.766, 10.467, 7.862], [9.011, 0.521, 10.439], [5.426, 8.288, 9.894], [3.791, 0.024, 10.24], [3.288, 1.475, 9.624], [7.012, 3.084, 10.675], [9.862, 6.716, 11.784], [3.003, 5.303, 5.318], [2.064, 6.485, 7.482], [9.387, 0.994, 11.972], [0.896, 3.714, 18.8], [4.194, 2.82, 9.687], [3.988, 6.313, 13.836], [3.913, 1.186, 6.591], [8.408, 6.742, 11.062], [6.936, 4.357, 9.76], [4.63, 8.628, 14.399], [1.856, 6.195, 12.261], [9.46, 9.825, 6.372], [5.433, 5.056, 9.764], [7.665, 1.368, 8.204], [1.809, 9.397, 6.114], [8.074, 7.899, 9.956], [6.841, 5.403, 7.096], [6.835, 9.361, 8.123], [7.364, 6.927, 12.3], [0.497, 2.823, 10.394], [6.793, 7.977, 8.978], [0.389, 10.054, 5.588], [3.007, 0.001, 5.881], [5.234, 9.934, 13.692], [3.948, 2.685, 5.872], [4.056, 4.38, 9.241], [1.074, 7.456, 8.317], [0.328, 6.162, 5.551], [9.141, 1.09, 8.878], [9.542, 6.713, 6.429], [10.2, 10.418, 12.827], [3.537, 4.511, 7.645], [5.423, 9.807, 12.101], [6.276, 2.273, 14.697], [0.644, 4.448, 10.524], [3.166, 1.264, 8.036], [1.465, 8.93, 7.677], [10.314, 2.343, 11.786], [3.521, 8.157, 11.694], [2.218, 7.992, 5.352], [8.132, 1.483, 12.926], [7.439, 1.167, 14.357], [8.254, 5.712, 6.316], [1.867, 1.95, 10.255], [6.946, 0.243, 7.253], [4.828, 2.256, 13.903], [9.731, 8.788, 22.244], [2.727, 2.291, 20.676], [7.976, 4.695, 22.671], [7.979, 0.881, 21.156], [9.725, 2.293, 20.673], [4.478, 0.881, 21.159], [4.426, 10.347, 17.422], [8.049, 1.19, 18.88], [2.727, 7.539, 20.659], [0.979, 9.933, 22.676], [6.028, 1.134, 17.142], [7.982, 9.937, 22.677], [9.729, 5.012, 20.856], [6.229, 8.79, 22.248], [6.227, 10.266, 20.867], [0.98, 6.127, 21.139], [6.185, 9.108, 17.029], [7.645, 3.647, 18.222], [4.475, 9.936, 22.682], [0.993, 8.868, 18.642], [9.734, 7.539, 20.656], [2.729, 3.544, 22.257], [6.228, 3.548, 22.252], [7.976, 2.251, 22.628], [2.606, 2.561, 18.538], [9.727, 3.545, 22.255], [9.73, 10.266, 20.86], [9.722, 4.132, 16.876], [1.02, 10.438, 17.324], [0.841, 5.2, 17.216], [4.48, 2.249, 22.632], [2.63, 6.372, 16.972], [6.271, 7.833, 18.645], [0.979, 0.88, 21.155], [9.62, 2.754, 18.36], [0.901, 6.389, 18.969], [0.978, 7.491, 22.615], [9.642, 7.845, 18.6], [0.979, 4.689, 22.672], [3.383, 5.023, 15.451], [2.784, 1.137, 17.001], [6.546, 6.558, 14.744], [6.229, 5.012, 20.851], [7.981, 7.497, 22.61], [6.224, 2.292, 20.672], [2.73, 5.009, 20.858], [2.695, 7.683, 18.466], [7.979, 6.13, 21.137], [1.246, 5.378, 14.967], [4.48, 4.694, 22.673], [9.873, 6.853, 16.807], [2.728, 8.788, 22.247], [1.183, 1.053, 19.071], [7.77, 10.45, 17.266], [0.974, 2.246, 22.629], [4.606, 6.362, 18.943], [7.857, 6.497, 18.779], [1.996, 8.028, 13.981], [6.231, 7.542, 20.658], [5.024, 5.172, 16.55], [7.952, 9.015, 18.868], [2.797, 9.074, 16.716], [9.608, 9.34, 16.966], [10.442, 1.582, 16.964], [4.482, 7.496, 22.61], [4.37, 8.894, 18.804], [6.133, 2.502, 18.618], [2.728, 10.264, 20.863], [9.971, 8.282, 14.491], [4.368, 1.098, 19.05], [4.479, 6.128, 21.138], [0.072, 6.528, 13.685], [6.74, 4.46, 13.018], [0.099, 9.706, 14.066], [6.704, 10.21, 14.274], [6.367, 3.304, 12.043], [2.257, 9.048, 15.173], [4.247, 0.689, 14.155], [4.452, 3.664, 18.613], [5.216, 7.208, 14.423], [9.76, 8.146, 15.965], [1.633, 2.117, 15.169], [4.64, 5.1, 18.025], [7.805, 5.216, 16.498], [3.666, 3.205, 14.55], [2.319, 3.757, 16.759], [1.187, 10.219, 15.142], [5.103, 2.492, 12.38]]}, "structure_after_r2SCAN": {"cell_angstrom": [10.5, 10.5, 28.0], "elements": "O O Si O Si O Si O O O O Si O Si O O Si O O O O O O Si O O O O Si O O O Si Si Si O O Si O O Si O Si O O Si Si O O Si O Si Si O Si Si O O O O O O O O O O O Si O O Si Si Hf O O Hf O Hf Hf O O O O O O Hf O Hf O O O O O Hf Hf O Hf Hf O O Hf Hf O O Hf Hf Hf O O Hf O Hf O O O O O O Hf Hf O O O Hf O Hf O O O O O O O O O O O O Hf O O O Hf Hf O Be O Be Be O O Be Be Ca Be Ca O O O O", "tags": "1110001100010010101011111100111101111010010011000101000010111001101101012222221122122222112122221221112112112121112222121212112111211111211211211111111111111111", "positions_angstrom": [[8.098, 5.322, 10.21], [3.007, 5.215, 10.079], [1.593, 5.707, 10.583], [10.055, 2.446, 9.114], [4.059, 4.326, 6.164], [10.076, 6.903, 7.956], [2.907, 7.205, 12.823], [8.122, 1.206, 15.755], [9.13, 8.247, 6.078], [6.52, 6.773, 7.919], [8.006, 0.011, 6.01], [4.559, 9.186, 10.892], [5.602, 4.932, 6.098], [1.937, 6.441, 5.856], [1.277, 7.137, 9.874], [5.473, 0.71, 6.747], [7.229, 5.723, 13.345], [7.048, 4.171, 8.151], [8.742, 5.449, 13.956], [9.766, 10.467, 7.862], [8.916, 0.553, 10.425], [5.43, 8.266, 9.894], [3.818, 0.015, 10.256], [3.29, 1.454, 9.628], [6.993, 2.998, 10.622], [9.848, 6.668, 11.649], [3.003, 5.303, 5.318], [2.064, 6.485, 7.482], [9.26, 1.03, 11.947], [0.53, 3.502, 18.522], [4.166, 2.814, 9.688], [3.888, 6.234, 13.743], [3.913, 1.186, 6.591], [8.382, 6.694, 10.98], [6.923, 4.303, 9.749], [4.633, 8.525, 14.331], [1.822, 6.105, 12.181], [9.46, 9.825, 6.372], [5.433, 5.019, 9.782], [7.665, 1.368, 8.204], [1.809, 9.397, 6.114], [8.095, 7.878, 9.911], [6.841, 5.403, 7.096], [6.835, 9.361, 8.123], [7.309, 6.873, 12.192], [0.496, 2.779, 10.396], [6.793, 7.977, 8.978], [0.389, 10.054, 5.588], [3.007, 0.001, 5.881], [5.244, 9.848, 13.687], [3.948, 2.685, 5.872], [4.058, 4.367, 9.224], [1.074, 7.456, 8.317], [0.328, 6.162, 5.551], [9.141, 1.09, 8.878], [9.542, 6.713, 6.429], [10.008, 10.376, 12.736], [3.537, 4.511, 7.645], [5.488, 9.735, 12.104], [6.072, 2.324, 14.609], [0.652, 4.397, 10.487], [3.166, 1.264, 8.036], [1.465, 8.93, 7.677], [10.275, 2.326, 11.792], [3.5, 8.146, 11.661], [2.218, 7.992, 5.352], [8.053, 1.549, 12.964], [7.308, 1.279, 14.378], [8.254, 5.712, 6.316], [1.858, 1.888, 10.29], [6.946, 0.243, 7.253], [4.661, 2.148, 13.767], [9.362, 8.576, 21.964], [2.358, 2.079, 20.396], [7.607, 4.483, 22.391], [7.611, 0.668, 20.876], [9.357, 2.081, 20.393], [4.109, 0.668, 20.879], [4.09, 10.128, 17.189], [7.705, 0.949, 18.6], [2.359, 7.326, 20.379], [0.61, 9.72, 22.396], [5.657, 0.912, 16.882], [7.613, 9.725, 22.397], [9.361, 4.799, 20.577], [5.861, 8.577, 21.968], [5.859, 10.053, 20.587], [0.612, 5.914, 20.859], [5.819, 8.87, 16.782], [7.306, 3.415, 17.956], [4.107, 9.724, 22.402], [0.633, 8.674, 18.372], [9.365, 7.327, 20.377], [2.361, 3.332, 21.977], [5.86, 3.335, 21.972], [7.608, 2.039, 22.348], [2.253, 2.351, 18.253], [9.359, 3.333, 21.975], [9.362, 10.053, 20.581], [9.391, 3.959, 16.598], [0.712, 10.258, 17.046], [0.534, 4.977, 16.975], [4.112, 2.037, 22.353], [2.332, 6.166, 16.751], [5.918, 7.596, 18.37], [0.61, 0.668, 20.875], [9.294, 2.505, 17.98], [0.549, 6.186, 18.705], [0.61, 7.278, 22.335], [9.308, 7.664, 18.327], [0.611, 4.477, 22.393], [3.144, 4.87, 15.239], [2.498, 0.927, 16.751], [6.466, 6.436, 14.617], [5.86, 4.8, 20.571], [7.613, 7.284, 22.33], [5.856, 2.079, 20.392], [2.362, 4.797, 20.579], [2.348, 7.486, 18.224], [7.611, 5.917, 20.857], [1.05, 5.142, 14.749], [4.112, 4.481, 22.393], [9.58, 6.691, 16.536], [2.36, 8.575, 21.967], [0.777, 0.854, 18.796], [7.384, 10.226, 16.979], [0.606, 2.034, 22.35], [4.238, 6.145, 18.707], [7.514, 6.28, 18.511], [1.871, 7.91, 13.848], [5.862, 7.33, 20.378], [4.783, 5.033, 16.351], [7.595, 8.802, 18.573], [2.472, 8.867, 16.509], [9.256, 9.206, 16.655], [10.379, 1.508, 16.603], [4.114, 7.284, 22.33], [4.031, 8.675, 18.578], [5.793, 2.288, 18.343], [2.36, 10.052, 20.583], [9.793, 8.132, 14.261], [4.023, 0.889, 18.796], [4.111, 5.916, 20.858], [-0.047, 6.375, 13.522], [6.518, 4.407, 12.855], [-0.099, 9.544, 13.875], [6.681, 10.236, 14.373], [6.232, 3.196, 11.927], [2.001, 8.919, 15.0], [4.195, 0.565, 14.09], [4.116, 3.452, 18.351], [5.122, 7.079, 14.342], [9.44, 7.977, 15.702], [1.356, 1.976, 14.866], [4.319, 4.891, 17.802], [7.454, 5.005, 16.294], [3.437, 3.069, 14.318], [2.063, 3.577, 16.533], [0.964, 10.076, 14.914], [5.007, 2.312, 12.248]]}, "run_times": ["melt and quench of 2 cells with the learned potential PET-MAD, 64 runs (160 atoms): 3,147 to 11,234 s each on 4 vCPUs (AMD EPYC, Intel Xeon).", "r²SCAN relaxation, 128 runs (160 atoms): 100 to 1,109 s each on 16 vCPUs (AMD EPYC, Intel Xeon).", "HSE06 single point, 4 runs (160 atoms): 388 to 697 s each on 16 vCPUs (AMD EPYC, Intel Xeon)."]}